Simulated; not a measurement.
{"formula": "CaTa2O6", "space_group": "Pm-3", "property": "Seebeck coefficient against doping and temperature", "of": {"carriers": "holes"}, "method": {"name": "Boltzmann equation at a constant relaxation time, on HSE06's bands with spin–orbit coupling, as our own script fitted them to its levels and r²SCAN's", "program": "The DFT code and BoltzTraP2 26.3.1", "known_error": "In our only tests with gaps over 1 eV in r²SCAN, on three oxides and TiCoSb, whose gaps reach 2.2 eV, it fell short of all 14 measured coefficients, typically by a third."}, "notes": ["BoltzTraP2 interpolated the bands from 59 k-points that symmetry leaves distinct, and misses further points near the edges by about 2 meV.", "Each mass is that of one parabolic band with as many holes and the same conductivity or Seebeck coefficient.", "While one sign of carrier conducts, the coefficient depends on how the relaxation time changes with energy, and not on its length. The second set of values has scattering in proportion to the density of states, which in doped crystals missed measurements by more, nearly always falling short, and sometimes had the wrong sign.", "Doping only moves the Fermi level in the static crystal's bands, which is crude at 10²¹ per cm³. Phonon drag and polarons are left out, and whether the crystal can be so doped or so heated isn't calculated.", "The remaining notes are on the crystal's structure and ground state.", "A real form can lie above another if it is made at high pressure or temperature. DFT can also misrank two forms, as r²SCAN puts rutile above anatase, and hcp Co above bcc.", "The gap in r²SCAN is typically 20 to 30% too narrow, by our tests.", "With spin–orbit coupling a gap in r²SCAN is usually too narrow, so it needn't be nearer the real one than the gap without."], "caution": "Some of these results are doubtful; see the notes after them.", "values": {"net_doping_per_cm3": [1e+18, 1e+19, 1e+20, 1e+21], "seebeck_coefficient_microvolt_per_K": {"300 K": [750, 552, 355, 167], "600 K": [829, 630, 432, 237], "900 K": [863, 665, 467, 269]}, "seebeck_coefficient_with_scattering_by_density_of_states_microvolt_per_K": {"300 K": [694, 496, 300, 119], "600 K": [786, 588, 390, 200], "900 K": [842, 644, 446, 252]}, "conductivity_over_relaxation_time_1e18_per_ohm_m_s": {"300 K": [0.0069, 0.069, 0.69, 6.7], "600 K": [0.0057, 0.057, 0.57, 5.5], "900 K": [0.0048, 0.048, 0.48, 4.6]}, "fermi_level_below_the_valence_band_top_eV": {"300 K": [-0.16, -0.1, -0.04, 0.03], "600 K": [-0.38, -0.26, -0.14, -0.01], "900 K": [-0.62, -0.44, -0.26, -0.08]}, "conductivity_mass_in_electron_masses": {"300 K": [4.1, 4.1, 4.1, 4.2], "600 K": [4.9, 4.9, 4.9, 5.1], "900 K": [5.9, 5.9, 5.9, 6.1]}, "seebeck_mass_in_electron_masses": {"300 K": [7.3, 7.3, 7.3, 7.2], "600 K": [6.7, 6.7, 6.7, 6.6], "900 K": [5.8, 5.8, 5.8, 5.7]}, "highest_power_factor_over_relaxation_time_1e10_W_per_m_K2_s": {"300 K": 19, "600 K": 31, "900 K": 34}, "doping_at_that_power_factor_per_cm3": {"300 K": 1e+21, "600 K": 1e+21, "900 K": 1e+21}, "seebeck_coefficient_at_that_power_factor_microvolt_per_K": {"300 K": 167, "600 K": 237, "900 K": 269}, "gap_of_these_bands_eV": 3.87}, "structure": {"cell": {"a": 7.781}, "sites": [["Ca", "1a", 0, 0, 0], ["Ca", "3c", 0, 0.5, 0.5], ["Ta", "8i", 0.2508, 0.2508, 0.2508], ["O", "12j", 0, 0.2226, 0.2747], ["O", "12k", 0.5, 0.2895, 0.2173]], "relaxed_in": "r²SCAN", "starting_structure": "a calculated one from the Materials Project"}, "ground_state": {"method": "r²SCAN", "program": "dft", "energy_above_hull_meV_per_atom": 87, "magnetic_order": "none"}, "notes_on_the_results": {"notes": ["The bands are r²SCAN's, corrected by a fit to HSE06's own levels at 34 k-points. Near the edges the fit misses a point that is left out of it by about 2 meV, on average.", "The bands have a gap of 3.87 eV, against a gap of 2.86 eV in r²SCAN with spin–orbit coupling.", "Within 0.3 eV of their top, the valence bands have maxima at Γ (one valley, shared by 3 bands), at X (3 valleys, 0.07 eV lower), at Γ (one valley, 0.13 eV lower) and at a point near k = (0.17, 0.17, 0.17) (one valley, 0.18 eV lower). Here k is in the reciprocal axes of the conventional cell. Valleys with a barrier of under 15 meV between them count as one.", "The highest power factor is sought among the dopings of 10¹⁷ to 10²¹ per cm³ that give the coefficient the carriers' own sign, and leave the Fermi level within 0.5 eV of the gap. At 300, 600 and 900 K it is still rising at one of those limits.", "The remaining notes are on the crystal's structure and ground state.", "The crystal lies 87 meV per atom above another structure of this formula, a measured one (COD 9012587) in space group Pnma.", "The ground state's band edges weren't searched for again with spin–orbit coupling, so its gap with that may be too wide."]}, "run_times": {"this_property": ["r²SCAN+SOC single point with band energies, 4 runs (36 atoms, 3×3×3 k-mesh): from 20 s (bands at 4 k-points) to 80 s (bands at 48 k-points) on 16 vCPUs (AMD EPYC), summing to 2.8 min.", "Gaussian-process model of a hybrid's correction to the bands, 3 runs: 1 to 2 s each on 4 vCPUs, summing to 4 s.", "HSE06+SOC single point with band energies, 5 runs (36 atoms, 3×3×3 k-mesh, bands at 6 k-points, light settings): 5.4 to 6.7 min each on 8 vCPUs (AMD EPYC), summing to 31 min.", "BoltzTraP2, band interpolation and Boltzmann transport (36 atoms, 27 bands, 59 irreducible k-points): 5 s on 4 vCPUs (AMD EPYC).", "BoltzTraP2, band interpolation and search for valleys (36 atoms, 27 bands, 59 irreducible k-points): 2 s on 4 vCPUs (Intel Xeon).", "Together these used 4.9 vCPU-hours."]}}